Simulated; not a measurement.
{"formula": "Th2CBr3", "space_group": "C2/m", "property": "orbital make-up of the electronic states", "method": {"name": "r²SCAN+rVV10, with Löwdin's projections of the states", "program": "our DFT code", "known_error": "In our tests on 61 crystals, our DFT code and VASP agreed within 0.05 eV on a centre and 1 point on a share nine times in ten, but another choice of orbitals often changes a share by 10 to 60% of itself, and typically moves a centre by 0.1 eV, or by 0.3 for an early metal's d and 0.7 for a metal's p."}, "notes": ["Our DFT code projects the states on free atoms' orbitals, made orthogonal by Löwdin's method, and our own script averages over energy, so counts and shares are approximate.", "A shell's centre is the mean energy of the middle 80% of its filled states, over all its element's atoms, and its marks are the means around their 10% and 90% points. Its count includes its share of the bonds, so a formally empty shell has one too.", "Energies are from the valence-band top, and states are counted down to −12 eV, or −17 for Th 6d, C 2p and Br 4p. A shell may have gaps between its marks, so its centre is a mean and needn't be a level. Weight in a distant band can pull a mark far out, and the centre too.", "The shares of the highest filled and the lowest empty state are means over any states that are degenerate with them. Those within 0.3 eV can differ, since a flatter band nearby can outweigh that state.", "In reality the 5f states of Th are much changed by spin–orbit coupling and by correlation, which are left out, so their figures are only a rough guide.", "The rest of the states lies in shells that aren't named, such as most elements' outer s, or in no orbital, as between the atoms. Most metals' empty p shells aren't projected on, so their neighbours' counts and shares take in part of that weight.", "The d shell of Th is wide enough to take in part of the neighbours' states, so its weight in the filled states can be too high.", "The f shell of Th is empty in the free atom, so its count is mixed in from other states, and its weight in the filled states depends much on the projection.", "r²SCAN puts the empty f levels of Th too low, so their share of the lowest empty states can be too high.", "These states are calculated without spin–orbit coupling, which would split Br 4p, Th 5f and Th 6d."], "caution": "The crystal's structure or ground state is in some doubt; see the notes after the results.", "structure": {"cell": {"a": 16.837, "b": 4.155, "c": 11.111, "beta": 119.08}, "sites": [["Th", "4i", 0.0826, 0, 0.4531], ["Th", "4i", 0.3692, 0, 0.2187], ["C", "4i", 0.0781, 0, 0.6635], ["Br", "4i", 0.1615, 0, 0.018], ["Br", "4i", 0.267, 0, 0.3821], ["Br", "4i", 0.4499, 0, 0.7743]], "relaxed_in": "r²SCAN+rVV10", "starting_structure": "a calculated one from the Alexandria database"}, "values": {"filled_shells": {"Th 6d": {"electrons_per_atom": 2.2, "centre_eV": -4.22, "lower_mark_eV": null, "upper_mark_eV": -1.2}, "Th 5f": {"electrons_per_atom": 0.6, "centre_eV": -3.06, "lower_mark_eV": -6.7, "upper_mark_eV": -0.4}, "C 2p": {"electrons_per_atom": 3.0, "centre_eV": -2.82, "lower_mark_eV": -3.8, "upper_mark_eV": -2.2}, "Br 4p": {"electrons_per_atom": 5.3, "centre_eV": -5.51, "lower_mark_eV": -6.6, "upper_mark_eV": -4.4}}, "shares_within_0.3_eV_of_the_valence_band_top_percent": {"Th 6d": 50, "Th 5f": 34, "C 2p": 9, "Br 4p": 2, "the rest": 6}, "shares_within_0.3_eV_of_the_conduction_band_bottom_percent": {"Th 6d": 56, "Th 5f": 25, "Br 4p": 9, "C 2p": 1, "the rest": 9}, "shares_of_the_highest_filled_state_percent": {"Th 6d": 44, "Th 5f": 39, "C 2p": 10, "Br 4p": 1, "the rest": 5}, "shares_of_the_lowest_empty_state_percent": {"Th 6d": 63, "Br 4p": 15, "Th 5f": 13, "C 2p": 1, "the rest": 9}}, "ground_state": {"method": "r²SCAN+rVV10", "program": "our DFT code", "energy_above_hull_meV_per_atom": 4, "magnetic_order": "none"}, "notes_on_the_results": {"notes": ["Part of Th 6d lies far down, among the s bands, which pull its lower mark down to −8.3 eV, so that isn't given as a value.", "The remaining notes are on the crystal's structure and ground state.", "The crystal's strongest bonds, judged by their lengths, formed layers before its relaxation, and now form a three-dimensional network.", "In r²SCAN+rVV10, a gap as narrow as this crystal's is often half the real one, or less."]}, "run_times": {"this_property": ["Our DFT code, r²SCAN+rVV10 single point with density of states (12 atoms, 8×8×8 k-mesh, 14×14×14 k-mesh for the density of states): 3.2 min on 16 vCPUs (Intel Xeon)."]}}